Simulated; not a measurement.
{"material": "amorphous Si₆₉N₂₄H₇ at 2.191 g/cm³", "family": "covalent amorphous films", "design": {"base": "Si", "second": "N", "second_percent": 24, "third": "H", "third_percent": 7, "fourth": null, "fourth_percent": 0, "packing": 87}, "nominal_atomic_percent": {"H": 7.0, "N": 24.0, "Si": 69.0}, "method": "Learned potentials (NEPs) cooled 6 melts of about 105 atoms (starting temperature 3100 to 3500 K) at 6.7 to 28 K/ps, at the design's density. Of several coolings of each, the amorphous one of lowest energy was annealed by the learned potential PET-MAD. The amorphous ones were 6 from NEP89. r²SCAN+rVV10 then relaxed each glass's atoms at 0 K. Springs hindered gas molecules from forming while it was hot, and where there is Si they also hinder any O from bonding to C or H. The density is an input. So fast a quench leaves far more dangling bonds than a real film has, and the composition may really crystallise or unmix. VASP then calculated the cells in r²SCAN+rVV10 at one k-point, without spin. A cell counts as relaxed if no force is over 0.15 eV/Å. A learned potential proposes how the ions follow a strain or a field, and directions in which it slides are pinned. That can leave one cell's modulus a fifth too high. The moduli are Voigt's averages, an upper bound. Neighbours are counted within 0.4 Å of the sum of their covalent radii but not across four-membered rings, and their means are over the atoms other than hydrogen. The mean bond length averages each kind of bond's median, and leaves out bonds to hydrogen. The formation energy is from the elements' crystals and molecules, whose runs had their own cutoff and k-meshes, with no correction. The electrons' responses are plain r²SCAN's. The spectrum is of independent electrons on a finer mesh, with the empty bands raised by HSE06's shift. The index is at 633 nm, from ε∞ in a finite field, with that spectrum's dispersion. A defect's absorption can pull a cell's index below √ε∞.", "check_against_measurements": {"summary": "Against measurements on deposited films, at their measured densities, this method's mean error, and its root-mean-square error in a change, were: Young's modulus 15% high and 31% (9 cases, and 4 with no value); index 31% high and 76% (10 cases, and 7 with no value); dielectric constant κ 4% low and 23% (13 cases, and 1 with no value). Over amorphous materials of all sorts, they were 1% high and 2% for 50 bond lengths, and 1% high and 13% for 53 coordination numbers. The index did no better than predicting no change. No formation energy or thermal conductivity was compared.", "properties": {"Young's modulus": {"bar": "missed, with an error in a change of 31%, against a bar of 22% and 143% for predicting no change", "least_change_taken_as_resolved": "37%"}, "dielectric constant κ": {"bar": "missed, with an error in a change of 23%, against a bar of 15% and 40% for predicting no change", "least_change_taken_as_resolved": "27%"}, "mean bond length": {"bar": "missed, with an error in a change of 2.7% among films, against a bar of 2% and 22% for predicting no change", "least_change_taken_as_resolved": "4%"}, "mean coordination number": {"bar": "missed, with an error in a change of 13% (15% among films), against a bar of 10% and 69% for predicting no change", "least_change_taken_as_resolved": "17%"}}, "failed": {"refractive index": "an error in a change of 76%, against a bar of 3.5% and 18% for predicting no change"}}, "density_g_per_cm3": {"mean": 2.191, "standard_error": 0.0, "cells": 6}, "youngs_modulus_gpa": {"mean": 111.458, "standard_error": 2.579, "cells": 6}, "refractive_index": {"mean": 3.395, "standard_error": 0.032, "cells": 3}, "static_dielectric_constant": {"mean": 11.408, "standard_error": 0.193, "cells": 3}, "mean_coordination": {"mean": 3.675, "standard_error": 0.011, "cells": 6}, "mean_bond_length_angstrom": {"mean": 2.13, "standard_error": 0.003, "cells": 6}, "formation_energy_ev_per_atom": {"mean": -0.221, "standard_error": 0.006, "cells": 6}, "pressure_gpa": {"mean": -4.003, "standard_error": 0.337, "cells": 6}, "reuss_lower_bound_on_youngs_modulus_gpa": 108.359, "neighbours": {"H": {"N": {"number": 0.091, "median_distance_angstrom": 1.019}, "Si": {"number": 0.932, "median_distance_angstrom": 1.492}}, "N": {"H": {"number": 0.026, "median_distance_angstrom": 1.019}, "Si": {"number": 2.987, "median_distance_angstrom": 1.762}}, "Si": {"H": {"number": 0.094, "median_distance_angstrom": 1.492}, "N": {"number": 1.041, "median_distance_angstrom": 1.762}, "Si": {"number": 2.771, "median_distance_angstrom": 2.406}}}, "notes_on_the_results": {"remarks": ["Cell 1 gave no response to a field. Its gap in r²SCAN is under 0.25 eV, which is too narrow for a finite field.", "HSE06's highest filled and lowest empty levels at Γ, which may be a defect's, lie 0.21, 0.79, 1.67, 1.33 eV apart in the cells. It puts the six levels on each side of the gap 0.41 eV further apart, on average, than r²SCAN does.", "The cells' own indices are 3.362, 3.461, 3.366.", "These cells' mean spectrum absorbs at the index's wavelength (α is about 100,000 cm⁻¹), so that figure is the real part."]}, "run_times": ["melt and quenches on learned NEPs in LAMMPS, and an anneal on PET-MAD-S 1.6, 6 runs (103 to 109 atoms): 4,267 to 8,671 s each on 4 vCPUs (AMD EPYC).", "r²SCAN+rVV10 relaxation in VASP, 6 runs (103 to 109 atoms): 268 to 1,037 s each on 16 vCPUs (AMD EPYC, Intel Xeon).", "r²SCAN response to a field in VASP, with no result: 79 s on 16 vCPUs (AMD EPYC).", "r²SCAN+rVV10 elastic constants in VASP, 6 runs (103 to 109 atoms): 973 to 2,588 s each on 16 vCPUs (AMD EPYC, Intel Xeon).", "HSE06 levels in VASP, 4 runs (103 to 109 atoms): 141 to 936 s each on 16 vCPUs (AMD EPYC).", "r²SCAN optical spectrum in VASP, 4 runs (103 to 109 atoms): 513 to 874 s each on 16 vCPUs (AMD EPYC).", "r²SCAN response to a field in VASP, 3 runs (103 to 109 atoms): 1,529 to 2,649 s each on 16 vCPUs (AMD EPYC).", "r²SCAN response to a field in VASP (again, by damped steps, as the Born charges had missed their sum rule), 2 runs (103 to 104 atoms): 4,232 to 7,458 s each on 16 vCPUs (AMD EPYC).", "r²SCAN+rVV10 force constants in VASP, 3 runs (103 to 109 atoms): 888 to 1,302 s each on 16 vCPUs (AMD EPYC)."]}